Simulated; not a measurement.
{"formula": "K2CaP2O7", "space_group": "P2_1/c", "property": "electric field gradients and quadrupole couplings", "method": {"name": "r²SCAN", "program": "dft", "known_error": "In our tests on 74 crystals, 83 quadrupole couplings of various elements lay typically 10% from the measured ones, and within 25% four times in five, though small ones can be far off."}, "notes": ["The gradients are for atoms at rest. Vzz is the tensor's principal value of largest size. A coupling is the size of eQVzz/h, for the isotope's tabulated quadrupole moment Q (Stone, IAEA, INDC(NDS)-0833, 2021). A site's number counts its element's sites in the structure's order.", "The remaining notes are on the crystal's structure and ground state.", "The gap in r²SCAN is typically 20 to 30% too narrow, by our tests."], "caution": "Some of these results are doubtful; see the notes after them.", "structure": {"cell": {"a": 9.807, "b": 5.681, "c": 14.211, "beta": 117.59}, "sites": [["K", "4e", 0.0092, 0.2358, 0.1353], ["K", "4e", 0.4656, 0.2308, 0.3208], ["Ca", "4e", 0.2685, 0.2379, 0.5194], ["P", "4e", 0.1714, 0.7445, 0.142], ["P", "4e", 0.322, 0.7196, 0.3744], ["O", "4e", -0.0008, 0.7379, 0.0691], ["O", "4e", 0.1806, 0.7051, 0.7583], ["O", "4e", 0.2503, 0.5454, 0.6222], ["O", "4e", 0.2506, 0.5109, 0.1483], ["O", "4e", 0.284, 0.0309, 0.8917], ["O", "4e", 0.3055, 0.6049, 0.9486], ["O", "4e", 0.4695, 0.7406, 0.3651]], "relaxed_in": "r²SCAN", "starting_structure": "a measured one from the Crystallography Open Database"}, "values": {"sites": {"K1": {"Vzz_1e21_V_per_m2": -1.51, "asymmetry": 0.86, "Vzz_axis": "at 27° to its shortest bond (to O)", "isotope": "39K", "quadrupole_coupling_size_MHz": 2.21, "highest_NQR_line_MHz": 1.23}, "K2": {"Vzz_1e21_V_per_m2": -1.37, "asymmetry": 0.35, "Vzz_axis": "at 29° to its shortest bond (to O)", "isotope": "39K", "quadrupole_coupling_size_MHz": 2.0, "highest_NQR_line_MHz": 1.02}, "Ca": {"Vzz_1e21_V_per_m2": 0.49, "asymmetry": 0.97, "isotope": "43Ca", "quadrupole_coupling_size_MHz": 0.481, "highest_NQR_line_MHz": 0.093}, "P1": {"Vzz_1e21_V_per_m2": 6.2, "asymmetry": 0.07}, "P2": {"Vzz_1e21_V_per_m2": 6.73, "asymmetry": 0.04}, "O1": {"Vzz_1e21_V_per_m2": 8.16, "asymmetry": 0.07, "isotope": "17O", "quadrupole_coupling_size_MHz": 5.05, "highest_NQR_line_MHz": 1.51}, "O2": {"Vzz_1e21_V_per_m2": 11.9, "asymmetry": 0.61, "isotope": "17O", "quadrupole_coupling_size_MHz": 7.36, "highest_NQR_line_MHz": 2.08}, "O3": {"Vzz_1e21_V_per_m2": 8.2, "asymmetry": 0.09, "isotope": "17O", "quadrupole_coupling_size_MHz": 5.08, "highest_NQR_line_MHz": 1.52}, "O4": {"Vzz_1e21_V_per_m2": 8.34, "asymmetry": 0.15, "isotope": "17O", "quadrupole_coupling_size_MHz": 5.16, "highest_NQR_line_MHz": 1.54}, "O5": {"Vzz_1e21_V_per_m2": 8.13, "asymmetry": 0.12, "isotope": "17O", "quadrupole_coupling_size_MHz": 5.03, "highest_NQR_line_MHz": 1.51}, "O6": {"Vzz_1e21_V_per_m2": 8.13, "asymmetry": 0.16, "isotope": "17O", "quadrupole_coupling_size_MHz": 5.03, "highest_NQR_line_MHz": 1.5}, "O7": {"Vzz_1e21_V_per_m2": 8.28, "asymmetry": 0.16, "isotope": "17O", "quadrupole_coupling_size_MHz": 5.12, "highest_NQR_line_MHz": 1.53}}}, "ground_state": {"method": "r²SCAN", "program": "dft", "energy_above_hull_meV_per_atom": 0, "magnetic_order": "none"}, "notes_on_the_results": {"notes": ["Where the asymmetry is near 1, Vzz's sign and axis say little."]}, "run_times": {"this_property": ["r²SCAN single point with electric field gradients (48 atoms, 60 k-points): 22 s on 16 vCPUs (AMD EPYC)."]}}